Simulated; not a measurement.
{"formula": "Li2InGaS4", "space_group": "I-4", "property": "band gap", "method": {"name": "HSE06, without phonons or spin–orbit coupling, but for the values that name the coupling", "program": "dft", "known_error": "In our tests on 150 semiconductors to which it gave 1 to 4 eV, HSE06 missed the measured gap by 0.3 eV on average, and was up to about 1 eV too narrow in ionic ones."}, "structure": {"cell": {"a": 5.64, "c": 10.759}, "sites": [["Li", "2a", 0, 0, 0], ["Li", "2c", 0, 0.5, 0.25], ["In", "2b", 0, 0, 0.5], ["Ga", "2d", 0, 0.5, 0.75], ["S", "8g", 0.2332, 0.2583, 0.8688]], "relaxed_in": "r²SCAN", "starting_structure": "a calculated one from the Open Quantum Materials Database"}, "values": {"band_gap_eV": 3.68, "gap_type": "direct", "valence_top_at": "Γ", "conduction_bottom_at": "Γ", "least_direct_gap_eV": 3.68, "band_gap_with_spin_orbit_eV": 3.67}, "ground_state": {"method": "r²SCAN", "program": "dft", "energy_above_hull_meV_per_atom": 2, "band_gap_eV": 3.1, "magnetic_order": "none"}, "notes_on_the_results": {"notes": ["The gap with spin–orbit coupling is HSE06's, less the 0.01 eV that the coupling takes from the gap in r²SCAN on this structure."]}, "run_times": {"this_property": ["HSE06 single point with band energies (8 atoms, 32 k-points, bands at 1 k-point): 8 s on 16 vCPUs (AMD EPYC).", "r²SCAN+SOC single point with band energies (8 atoms, 4×4×4 k-mesh, with a search for the band edges over many further k-points): 8 s on 16 vCPUs (AMD EPYC).", "Together these used 4.3 vCPU-minutes.", "Of these, the runs added for a study of the band edges with spin–orbit coupling (methods run: r²SCAN+SOC) used 2.1 vCPU-minutes.", "A calculation may also rest on runs that weren't added for it."]}}